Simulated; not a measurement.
{"formula": "In3GaP4", "space_group": "P-43m", "property": "band gap's change with temperature", "method": {"name": "the non-adiabatic theory of Allen, Heine and Cardona, with r²SCAN's electrons and harmonic phonons from displaced atoms in a supercell, and a learned potential's thermal expansion", "program": "VASP 6.6.1, with our DFT code for the Born charges, the electronic permittivity and the expansion's effect on the gap; UPET 0.3.1 for the learned potentials; phonopy 4.13.0 to test the phonons; and our own scripts for the force constants, the longest polar waves, Fröhlich's estimate and the expansion", "known_error": "In our tests on tetrahedral group IV, III–V and II–VI semiconductors, 12 slopes near 300 K were typically 12% off measurement, mostly too gentle, and 15 zero-point shifts 40% off (most against the values in Miglio et al., arXiv:2011.12765), mostly too large in size, but other crystals may err far more: in LiH the method missed nearly all of the gap's measured fall from 0 to 300 K."}, "notes": ["Each shift, and each change of the cell, is from the static crystal, whose atoms are at rest. A band edge's shift is positive upward in energy. The edges' wave vectors are the ground state's, and a real or warm crystal may order its valleys otherwise. Excitons, spin–orbit coupling and the phonons' anharmonicity are left out.", "The thermal expansion is by the quasi-harmonic approximation to first order, in the learned potential PET-OMAD, on a structure that the potential relaxed and DFT didn't. Its strains are put on the cell that is given, and DFT gives their effect on the gap.", "Such potentials' expansions are typically 10 to 20% off measurement, and sometimes far more.", "The phonons were calculated in one supercell, of 64 atoms and with one wave vector for its electrons, and interpolated to a mesh of 16×16×16, with a correction for longer polar waves.", "The interpolation has the atoms' dipoles but not their quadrupoles, which overstates the piezoelectric coupling to sound, and can steepen the gap's fall by a few hundredths of a meV/K.", "Fröhlich's binding, αħω, is what the field of the polar phonons alone would give a carrier at its band edge, and is only for comparison. Its mass is the square of the mean of √m over directions and over the edge's bands, a polar phonon's energy from the edge.", "The gap at 300 K is the ground state's gap plus the shift, so it has that gap's error.", "The remaining notes are on the crystal's structure and ground state.", "The gap in r²SCAN is typically 20 to 30% too narrow, by our tests."], "structure": {"cell": {"a": 5.792}, "sites": [["In", "3c", 0, 0.5, 0.5], ["Ga", "1a", 0, 0, 0], ["P", "4e", 0.2388, 0.2388, 0.2388]], "relaxed_in": "r²SCAN", "starting_structure": "a calculated one from the Alexandria database"}, "values": {"slope_at_300_K_meV_per_K": -0.34, "zero_point_shift_meV": -75, "shift_at_300_K_meV": -141, "change_from_0_to_300_K_meV": -66, "band_gap_at_300_K_in_r²SCAN_eV": 1.08, "by_vibrations_at_a_fixed_lattice": {"slope_at_300_K_meV_per_K": -0.27, "zero_point_shift_meV": -49, "shift_at_300_K_meV": -106}, "by_thermal_expansion": {"slope_at_300_K_meV_per_K": -0.08, "zero_point_shift_meV": -26, "shift_at_300_K_meV": -35}, "valence_edge_at_a_fixed_lattice": {"at": "Γ", "slope_at_300_K_meV_per_K": 0.13, "zero_point_shift_meV": 27, "shift_at_300_K_meV": 52}, "conduction_edge_at_a_fixed_lattice": {"at": "Γ", "slope_at_300_K_meV_per_K": -0.14, "zero_point_shift_meV": -22, "shift_at_300_K_meV": -53}, "frohlich_coupling": {"hole": 0.3, "electron": 0.13}, "frohlich_binding_meV": {"hole": 13, "electron": 5}, "frohlich_mass_m_e": {"hole": 0.52, "electron": 0.091}, "mean_electronic_permittivity": 9.7, "mean_static_permittivity": 12.6, "mean_polar_phonon_meV": 43, "mean_phonon_meV": 27, "rms_displacement_along_one_axis_pm": {"P": {"0 K": 4.8, "300 K": 8.8}, "Ga": {"0 K": 4.4, "300 K": 9.3}, "In": {"0 K": 4.0, "300 K": 9.5}}, "volume_change_in_a_learned_potential_percent": {"0 K": 0.42, "300 K": 0.57}}, "measured": ["Measured on In0.75Ga0.25P (P63mc): band gap 1.6 eV (nanostructure, 10 K, photoluminescence assigned to band-to-band emission)."], "ground_state": {"method": "r²SCAN", "program": "our DFT code", "energy_above_hull_meV_per_atom": 19, "band_gap_eV": 1.22, "magnetic_order": "none"}, "notes_on_the_results": {"notes": ["A second learned potential, PET-MAD, gives its own expansion, likewise of a structure that it relaxed, which moves the gap by −27 meV at 0 K and −41 meV at 300 K, with a slope of −0.095 meV/K.", "Halving that mesh moves the shifts at 0 and 300 K by 5 and 3 meV, and the slope by 0.01 meV/K.", "In VASP's runs for the vibrations, the gap between the wave vectors of the ground state's edges is 1.22 eV before any shift."]}, "run_times": {"this_property": ["Our DFT code, r²SCAN single point, 8 runs (8 atoms): from 7 s (256 k-points) to 12 s (108 k-points) on 4 vCPUs, summing to 74 s.", "Our DFT code, r²SCAN DFPT permittivity and Born charges with their ground state (8 atoms, 108 k-points, 500-point k-mesh for the density and further k-points of its own for the field's response): 40 s on 4 vCPUs (AMD EPYC).", "The learned potential PET-OMAD, relaxation, and quasi-harmonic phonons in supercells (8-atom unit cell): 43 s on 4 vCPUs (Intel Xeon).", "Our DFT code, r²SCAN single point with band energies, 8 runs (8 atoms, 54 k-points): from 6 s (bands at 2 k-points) to 10 s (bands at 26 k-points) on 4 vCPUs (AMD EPYC), summing to 68 s.", "The learned potential PET-MAD, relaxation, and quasi-harmonic phonons in supercells (8-atom unit cell): 1.7 min on 4 vCPUs (Intel Xeon)."]}}